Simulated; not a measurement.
{"property": "migration barrier of a dopant or an impurity", "host": "BN", "host_structure": "zinc-blende", "guest": "S", "defect": "interstitial S", "charge": 2, "unpaired_electrons": 2, "choice_of_charge": "A rough first look in r²SCAN tried the charges +2, 0 and −2. This one was taken as the lowest of those over part of the gap. It needn't be the stable one at a given Fermi level.", "definition": "The highest point of the lowest path that was found on which the guest can travel without end in at least one direction, counted from the defect's lowest form (a form is a relaxed local minimum), at a fixed charge and spin. As for diffusion in equilibrium, the path needn't pass through that form, though a guest that starts there has to get out of it first. The guest may take a host atom's site while that atom stays beside it (within 3.3 Å for the lowest form, unless the path has a lower one, and about 4.7 Å on the way, or 0.3 Å more in the larger cell). It leaves out the energy to form the defect, and any trapping at others.", "method": "Plane-wave PAW DFT in our DFT code, on the host's r²SCAN lattice, with the supercell fixed and all atoms free. Forms were relaxed from many starts and joined by climbing-image elastic bands, in r²SCAN at 420 eV, in 128 sites with one mean-value k-point. The search then went on from its low forms and hops in 432 sites with the Γ point. In all it took 339 relaxations and 262 bands in r²SCAN. r²SCAN's barrier is from single points on the deciding structures, at 520 eV with one mean-value k-point. HSE06's adds to each of those the change from r²SCAN to HSE06 in the 128-site cell, where both relaxed the forms and the bands. HSE06 had no search of its own. The number of unpaired electrons was held, and a path on which it changes could be lower. A charged cell has a uniform background, and no correction, which would nearly cancel in a barrier. There is no zero-point, thermal, spin–orbit or added dispersion term.", "known_errors": "Against measured barriers of interstitials, r²SCAN missed 13 in covalent semiconductors, mostly silicon, by 0.11 eV on average (at worst 0.75 too low); 5 of H, Li and He in TiO₂, SnO₂ and In₂O₃ by 0.42 eV on average (at worst 1.15 too low); and 10 loosely measured ones, most in nitrides, by 0.43 eV on average (at worst 1.15 too low). HSE06 did about as well. None was of a halogen or in HfO₂, ZrO₂ or Al₂O₃, and a measured barrier can include trapping or be along a harder direction. The search can miss a lower form or path. A second one, with other random starts and twice the effort, moved 3 of 97 barriers by over 0.1 eV. VASP, on the same structures, came within 0.02 eV of 18 r²SCAN barriers of closed-shell defects in hosts with a gap, on average, and 0.11 at worst.", "doubts": ["Some of these results are doubtful; see the notes after them."], "migration_barrier_eV": {"r2SCAN": 4.83, "HSE06": 4.94}, "r2SCAN_barrier_is_for_travel": "in all three dimensions", "directions": {"about": "These are r²SCAN's as relaxed, and those by extent count from form A. Directions and planes are in the conventional cell, and stand for their equivalents, which together may span more dimensions than one path does. All but the lowest had a lighter search, and so are upper bounds.", "r2SCAN_barriers_by_extent_of_travel_eV": {"in all three dimensions": 4.82}, "if_it_never_rests_on_a_host_site": {"r2SCAN_barrier_eV": 0.69, "from_a_form_whose_r2SCAN_energy_is_eV": 4.13, "which_is": "S 0.7 Å from a site of N, with a displaced N atom 1.5 Å from it. Nearest to the guest are 1 N at 1.46 Å and 2 B at 1.73 Å."}}, "path": {"about": "Structures and energies here are r²SCAN's as relaxed, before the final single points, and energies count from form A. A letter stands for all of a form's copies by symmetry, and a hop may be taken either way. Up to five of the lowest forms are listed, with those on the path. Other atoms than those named may lie well off their sites.", "forms": {"A": {"r2SCAN_energy_eV": 0.0, "is": "S on a site of N, with a displaced N atom 2.6 Å from it. Nearest to the guest are 4 B at 1.81 to 1.83 Å."}, "B": {"r2SCAN_energy_eV": 0.97, "is": "S on a site of N, with a displaced N atom 3.1 Å from it. Nearest to the guest are 4 B at 1.77 to 1.80 Å."}, "C": {"r2SCAN_energy_eV": 2.45, "is": "S on a site of N, with a displaced N atom 1.9 Å from it. Nearest to the guest are 4 B at 1.78 to 1.86 Å and 1 N at 1.91 Å."}, "D": {"r2SCAN_energy_eV": 3.68, "is": "S on a site of N, with a displaced N atom 2.8 Å from it. Nearest to the guest are 4 B at 1.79 to 1.81 Å."}, "E": {"r2SCAN_energy_eV": 4.13, "is": "S 0.7 Å from a site of N, with a displaced N atom 1.5 Å from it. Nearest to the guest are 1 N at 1.46 Å and 2 B at 1.73 Å."}, "F": {"r2SCAN_energy_eV": 4.16, "is": "S 0.9 Å from a site of B. Nearest to the guest are 2 N at 1.62 Å and 1 B at 1.62 Å."}}, "hops": [{"hop": 1, "between": ["B", "A"], "largest_moves": "N by 0.9 Å and N by 0.9 Å", "r2SCAN_energies_along_it_eV": [0.97, 1.46, 2.01, 1.47, 0.0]}, {"hop": 2, "between": ["C", "B"], "largest_moves": "N by 0.6 Å and N by 0.5 Å", "r2SCAN_energies_along_it_eV": [2.45, 2.49, 2.09, 1.2, 0.97]}, {"hop": 3, "between": ["C", "E"], "largest_moves": "N by 1.3 Å and S by 0.6 Å", "r2SCAN_energies_along_it_eV": [2.45, 3.64, 4.65, 4.81, 4.13]}, {"hop": 4, "between": ["F", "E"], "largest_moves": "S by 1.1 Å", "r2SCAN_energies_along_it_eV": [4.16, 4.65, 4.82, 4.18, 4.13], "is_the_highest": true}], "a_sequence_of_hops_that_repeats": [1, 2, 3, 4, 4, 3, 2, 1], "at_the_highest_saddle": "Nearest to the guest are 1 N at 1.53 Å, 1 B at 1.65 Å, 1 N at 1.82 Å and 1 B at 1.88 Å."}, "other_spins_with_energies_over_this_lowest_form": [{"unpaired_electrons": 0, "is_a_closed_shell": true, "lowest_form_eV": {"r2SCAN": 0.49, "HSE06": 0.49}, "top_of_its_path_eV": {"r2SCAN": 4.1, "HSE06": 4.08}}], "r2SCAN_as_relaxed_by_sites_in_the_supercell_eV": {"128": 4.67, "432": 4.82, "128, for the larger cell's form and saddle": 4.67}, "structures": {"about": "The cells are the host's r²SCAN ones. The atoms are those within 4.5 Å of the guest, in Å from it, as r²SCAN relaxed them. The saddle needn't lie beside the lowest form.", "space_group": "F-43m (216)", "conventional_cell_ang": [[3.61, 0.0, 0.0], [0.0, 3.61, 0.0], [0.0, 0.0, 3.61]], "supercell_ang": [[0.0, 10.829, 10.829], [10.829, 0.0, 10.829], [10.829, 10.829, 0.0]], "lowest_form": ["S 0.00 0.00 0.00", "B 1.08 -1.00 -1.05", "B -1.00 1.08 -1.05", "B -0.91 -0.91 1.29", "B 1.07 1.07 1.03", "N -1.72 -1.72 -0.61", "N -1.79 1.88 -0.01", "N 1.88 -1.79 -0.01", "N 0.04 1.88 -1.84", "N 1.88 0.04 -1.84", "N 1.88 0.05 1.84", "N 0.05 1.88 1.84", "N 0.09 -1.79 1.94", "N -1.79 0.09 1.94", "N 0.12 -1.80 -1.94", "N -1.80 0.12 -1.94", "N 1.87 1.87 0.01", "N -1.82 -1.82 0.63", "B -2.67 0.96 0.91", "B 0.96 -2.67 0.91", "B -0.84 -0.84 -2.80", "B -0.86 2.78 0.91", "B 2.78 -0.86 0.91", "B 0.95 0.95 -2.74", "B -0.76 -2.74 -1.12", "B -2.75 -0.76 -1.12", "B 2.77 0.95 -0.90", "B 0.95 2.77 -0.90", "B 0.99 -0.85 2.78", "B -0.85 0.99 2.79", "N -3.53 0.02 -0.02", "N 0.02 -3.53 -0.02", "N 0.06 0.06 3.65", "N 0.06 0.06 -3.65", "N 0.05 3.66 0.00", "N 3.66 0.05 0.00", "B -2.69 2.79 -0.91", "B 2.79 -2.69 -0.91", "B -0.85 -2.71 2.81", "B -2.71 -0.85 2.81", "B -0.86 2.79 -2.74", "B 2.79 -0.86 -2.74", "B -2.70 1.00 -2.80", "B 1.00 -2.70 -2.80", "B 2.78 0.96 2.74", "B 0.96 2.78 2.74", "B 2.78 2.78 0.91", "B -2.79 -2.79 1.13", "N -3.56 1.85 1.81", "N 1.85 -3.56 1.81", "N -1.76 -1.76 -3.64", "N -1.77 -1.77 3.65", "N -3.58 1.87 -1.82", "N 1.87 -3.58 -1.82", "N -1.75 -3.61 -1.88", "N -3.61 -1.75 -1.88", "N -1.76 3.66 1.81", "N 3.66 -1.76 1.81", "N -1.76 3.66 -1.81", "N 3.66 -1.76 -1.81", "N 1.87 -1.76 3.64", "N -1.76 1.87 3.64", "N 1.85 1.85 -3.62", "N -3.63 -1.77 1.90", "N -1.77 -3.63 1.90", "N -1.76 1.88 -3.65", "N 1.88 -1.76 -3.65", "N 1.86 1.86 3.62", "N 1.85 3.66 -1.80", "N 3.66 1.85 -1.80", "N 3.66 1.86 1.81", "N 1.86 3.66 1.81"], "highest_saddle": ["S 0.00 0.00 0.00", "N 0.02 1.42 0.58", "B 1.59 -0.21 -0.40", "N -0.08 -1.19 -1.37", "B -0.99 -0.38 1.55", "B -0.93 1.95 -0.43", "N -1.85 -1.16 0.54", "B -0.92 -2.09 -0.39", "N -1.76 0.79 -1.28", "B -0.89 -0.15 -2.25", "N 2.07 -1.15 0.55", "N 2.02 0.78 -1.32", "N 0.07 -1.10 2.35", "B 1.04 1.86 1.52", "B 1.00 -2.01 1.44", "B -2.70 -0.15 -0.38", "N 0.07 -2.87 0.51", "B 0.97 1.68 -2.20", "N -1.72 0.74 2.29", "N 0.08 2.65 -1.33", "N 1.87 0.77 2.30", "B 1.00 -2.00 -2.21", "N 0.07 0.75 -3.07", "B 2.87 -0.13 1.46", "N -1.82 2.68 0.52", "N 1.94 2.64 0.52", "B 2.87 1.72 -0.36", "B 0.97 -0.14 3.23", "B -2.66 1.68 1.41", "B 2.89 -2.03 -0.40", "N 0.08 2.66 2.40", "B 2.87 -0.16 -2.24", "N -1.78 -2.91 -1.30", "N 1.90 -2.86 -1.28", "N -3.55 0.77 0.52", "B -2.72 -2.02 1.45", "B 1.00 3.53 -0.39", "N -1.77 -1.04 -3.11", "B -0.81 1.68 3.24", "N 1.89 -1.05 -3.08", "N 3.72 0.78 0.53", "B -2.67 1.70 -2.20", "B -0.84 -2.00 3.26", "B -0.85 3.54 1.45", "B 0.98 -3.78 -0.39", "N -3.56 -1.05 -1.29", "B -2.67 -1.96 -2.20", "N 3.73 -1.06 -1.30", "N -1.75 -2.88 2.34", "B 0.98 -0.14 -3.99", "B -0.84 -3.78 1.44", "N 1.89 -2.87 2.33", "N 0.08 0.76 4.12", "B -2.65 -0.16 3.24", "N 0.07 -2.86 -3.10", "B -0.84 3.52 -2.23", "N -3.56 -1.06 2.33", "N -1.74 2.58 -3.09", "B -0.84 1.67 -3.99", "N 0.08 4.39 0.52", "N 1.88 2.56 -3.08", "B -0.84 -3.78 -2.20", "B -2.69 3.54 -0.39"]}, "notes_on_the_results": {"doubts": ["If the spin changes on the way, to 0 unpaired electrons, the barrier in r²SCAN could be as low as 4.10 eV. The crossing between the spins wasn't calculated.", "If the spin changes on the way, to 0 unpaired electrons, the barrier in HSE06 could be as low as 4.08 eV. The crossing between the spins wasn't calculated."]}, "warnings_in_any_run_including_those_set_aside": {"cutoff_below_recommended": "The cutoff of 420 eV is below the recommended 500 eV.", "neb_end_point": "The last end point is at least 0.009 eV higher than another geometry on the same side of the energy maximum, so the barrier from this end point is underestimated.", "lost_moment": "At image 2: An atom or the cell lost its initial magnetic moment.", "changed_spin": "The magnetic moment of an atom or the cell changed by 0.2 Bohr magnetons between two SCF runs.", "neb_electronic_states": "The barrier may be based on energies from two different electronic states."}, "run_times": ["a first look at one charge, with several r²SCAN relaxations side by side, in our DFT code (129 atoms): 115 s on 16 vCPUs (AMD EPYC).", "a stretch of the search, which is many r²SCAN relaxations and elastic bands, in our DFT code, 10 runs (129 to 433 atoms): 165 to 7,405 s each on 16 vCPUs (AMD EPYC).", "r²SCAN single point, in our DFT code, 6 runs (129 atoms): 9 to 18 s each on 16 vCPUs (AMD EPYC).", "r²SCAN single point, at the higher cutoff and on the finer mesh, in our DFT code, 6 runs (433 atoms): 71 to 137 s each on 16 vCPUs (AMD EPYC).", "relaxations in r²SCAN and then in HSE06, in our DFT code, 2 runs (129 atoms): 72 to 122 s each on 16 vCPUs (AMD EPYC).", "elastic bands in r²SCAN and then in HSE06, with their ends' relaxations, in our DFT code, 4 runs (129 atoms): 264 to 757 s each on 16 vCPUs (AMD EPYC).", "HSE06 single point, in our DFT code, 2 runs (129 atoms): 35 to 70 s each on 16 vCPUs (AMD EPYC).", "r²SCAN single points that test a closed shell against spin-polarised states, in our DFT code (433 atoms): 281 s on 16 vCPUs (AMD EPYC).", "r²SCAN and HSE06 single points that test a closed shell against spin-polarised states, in our DFT code, 2 runs (129 atoms): 224 to 246 s each on 16 vCPUs (AMD EPYC)."]}